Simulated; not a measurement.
{"formula": "CuNiMnSe4", "space_group": "Imma", "property": "orbital make-up of the electronic states", "method": {"name": "r²SCAN, with Löwdin's projections of the states", "program": "our DFT code", "known_error": "In our tests on 61 crystals, our DFT code and VASP agreed within 0.05 eV on a centre and 1 point on a share nine times in ten, but another choice of orbitals often changes a share by 10 to 60% of itself, and typically moves a centre by 0.1 eV, or by 0.3 for an early metal's d and 0.7 for a metal's p."}, "notes": ["Our DFT code projects the states on free atoms' orbitals, made orthogonal by Löwdin's method, and our own script averages over energy, so counts and shares are approximate.", "A shell's centre is the mean energy of the middle 80% of its filled states, over all its element's atoms, and its marks are the means around their 10% and 90% points. Its count includes its share of the bonds, so a formally empty shell has one too.", "Energies are from the Fermi level, and states are counted down to −12 eV, or −17 for Se 4p. A shell may have gaps between its marks, so its centre is a mean and needn't be a level. Weight in a distant band can pull a mark far out, and the centre too.", "Densities of states are of both spins, and are converged to about 5%, except beside narrow peaks and in dips. Those at the Fermi level are averaged over about 0.1 eV, so beside a steep edge they take in its tail.", "The rest of the states lies in shells that aren't named, such as most elements' outer s, or in no orbital, as between the atoms. Most metals' empty p shells aren't projected on, so their neighbours' counts and shares take in part of that weight.", "These states are calculated without spin–orbit coupling, which would split Se 4p.", "The remaining notes are on the crystal's structure and ground state.", "Without a U, r²SCAN can turn an insulating sulfide or selenide with moments into a metal, as r²SCAN did GaV₄S₈ in our tests, though most such metals had no gap in HSE06 either.", "r²SCAN can give a metal moments that are too large, or that the real one lacks, and can choose the wrong order."], "values": {"filled_shells": {"Cu 3d": {"electrons_per_atom": 9.6, "centre_eV": -2.66, "lower_mark_eV": -4.1, "upper_mark_eV": -1.4}, "Ni 3d": {"electrons_per_atom": 8.6, "centre_eV": -2.71, "lower_mark_eV": -4.5, "upper_mark_eV": -1.5}, "Mn 3d": {"electrons_per_atom": 5.3, "centre_eV": -3.58, "lower_mark_eV": -5.0, "upper_mark_eV": -1.8}, "Se 4p": {"electrons_per_atom": 4.6, "centre_eV": -3.56, "lower_mark_eV": -5.8, "upper_mark_eV": -1.0}}, "states_at_the_fermi_level_per_eV_per_atom": 0.41, "mean_states_per_eV_per_atom_in_ranges_from_the_fermi_level": {"−1.5 to 0 eV": 0.5, "−0.3 to 0 eV": 0.4, "0 to 0.3 eV": 0.39, "0 to 1.5 eV": 0.52}, "shares_at_the_fermi_level_percent": {"Se 4p": 65, "Mn 3d": 11, "Ni 3d": 10, "Cu 3d": 9, "the rest": 5}, "states_at_the_fermi_level_per_eV_per_atom_of_its_element": {"Cu 3d": 0.26, "Ni 3d": 0.3, "Mn 3d": 0.31, "Se 4p": 0.46}}, "structure": {"cell": {"a": 7.226, "b": 7.263, "c": 10.299}, "sites": [["Cu", "4e", 0, 0.25, 0.6226], ["Ni", "4a", 0, 0, 0], ["Mn", "4c", 0.25, 0.25, 0.25], ["Se", "8h", 0, 0.0114, 0.2385], ["Se", "8i", 0.2287, 0.25, 0.006]], "relaxed_in": "r²SCAN", "starting_structure": "a calculated one from the Alexandria database"}, "ground_state": {"method": "r²SCAN", "program": "our DFT code", "energy_above_hull_meV_per_atom": 18, "magnetic_order": "ferromagnetic"}, "notes_on_the_results": {"notes": ["Within 1.5 eV of the Fermi level the density of states, per eV and atom and averaged over about 0.1 eV, is highest (0.86) at the lower end of that range. Within 1.5 eV of the Fermi level it is lowest (0.30) at +1.40 eV."]}, "run_times": {"this_property": ["Our DFT code, r²SCAN single point with density of states (14 atoms, 7×7×7 k-mesh, 13×13×13 k-mesh for the density of states, spin-polarised): 3.1 min on 16 vCPUs (AMD EPYC)."]}}